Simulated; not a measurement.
{"formula": "BaIn4", "space_group": "I4/mmm", "property": "dilute substitutional solute", "of": {"solute": "Mo"}, "method": {"name": "r²SCAN supercell, relaxed in a fixed cell and corrected for its strain", "program": "our DFT code", "known_error": "In pure non-magnetic metals, plain r²SCAN missed 22 measured heats of solution by 0.13 eV on average and up to 0.5, 32 changes of volume by 0.6 Å³ and up to 3.8, with transition metals' the worst, and 18 bindings with a vacancy by 0.07 eV and up to 0.2, and all three heats at saturation were 0.3 to 0.7 eV too high; no compound was checked."}, "notes": ["One atom of Mo took the place of one of In or Ba in a supercell of 50 atoms that repeats every 11.2 Å, and the atoms were relaxed in the fixed cell. Each of three unlike sites was calculated.", "An element's sites are numbered in the order in which the structure lists them."], "caution": "Some of these results are doubtful; see the notes after them.", "values": {"replaces": "In", "site": ["In", "4d", 0, 0.5, 0.25], "heat_of_solution_from_its_element_eV": 2.18, "chemical_potential_of_the_replaced_atom_for_that_heat_from_its_element_eV": -0.3, "heat_of_solution_at_saturation_eV": 2.18, "change_of_volume_Å3_per_solute_atom": -11.3, "solute_moment_μB": 2.3}, "structure": {"cell": {"a": 5.006, "c": 12.103}, "sites": [["Ba", "2a", 0, 0, 0], ["In", "4d", 0, 0.5, 0.25], ["In", "4e", 0, 0, 0.3828]], "relaxed_in": "r²SCAN", "starting_structure": "a calculated one from the Materials Project"}, "ground_state": {"method": "r²SCAN", "program": "our DFT code", "energy_above_hull_meV_per_atom": 0, "magnetic_order": "none"}, "repeats": [{"of": "a solute", "report": ["Mo as a solute, by VASP in r²SCAN, with the atoms where our DFT code left them, and our DFT code's values in brackets: its heat of solution is 2.17 eV (2.18), its heat at saturation is 2.17 eV (2.18) and it changes the volume by −11.4 Å³ (−11.3).", "Only the sites that gave those values were repeated. The repeat keeps the first calculation's atoms and supercell, so it doesn't show whether a lower form was missed, or test the supercell's size. It takes the first calculation's corrections for finer k-points and for the cell's swelling, its bulk modulus, and its chemical potentials as counted from the elements."], "run_times": {"this_calculation": ["Our DFT code, r²SCAN single point (5 atoms, 120 k-points): 9 s on 4 vCPUs (AMD EPYC)."]}}], "notes_on_the_results": {"notes": ["Its heat of solution on In1 is 2.18 eV, counted from bcc Mo (space group Im-3m). That is for the growth of the host that favours the solute most, with a chemical potential, counted from the element at 0 K, of −0.30 eV for In, in equilibrium with solid BaIn₂ from the Materials Project. The heat would be 2.36 eV on In2 and 3.31 eV on Ba, in the growth that favours each. So those differences needn't be site preferences. The Mo prefers the site of In1 to that of Ba by 2.27 eV where the host is grown poorest in In, and the site of In1 to that of Ba by 0.84 eV where it is poorest in Ba. None of the compounds of Mo that were calculated would form first in that growth, so the heat at saturation is the same. The higher the heat at saturation, the less dissolves.", "With the Mo on In1, relaxing moves the nearest atoms: 8 In by 0.11 to 0.22 Å inwards. The Mo stays on the site, and as nearest neighbours has 8 In at 2.85 to 3.43 Å. By the cell's stress and the host's bulk modulus, each atom of Mo would shrink the crystal by 11.3 Å³, or 37% of a mean atom's volume. The Mo has a moment of 2.33 μB. A real solute's may fluctuate or be screened, which this calculation can't show, and its size and heat depend on it. The cell has a net moment of 2.97 μB, along the solute's.", "On In2 the Mo would change the volume by −5.2 Å³, has a moment of 2.31 μB, and has 5 In at 2.79 to 2.84 Å. On Ba it would change the volume by +0.4 Å³, ends 1.83 Å off the site, has a moment of 3.04 μB, and has 6 In at 2.97 to 3.09 Å and 1 Ba at 3.36 Å.", "No site between the atoms was calculated. Each cell was relaxed again after the Mo had been pushed 0.3 Å off its place, so that no symmetry could hold it. That lowered the cell's energy by 0.68 eV for the lone Mo on Ba, and the results above are for that form. A lower form may still have been missed. Zero-point motion and the entropy of vibrations are left out.", "The remaining notes are on the crystal's structure and ground state.", "Learned potentials relaxed some other structures of this formula and put them higher, and DFT didn't calculate them, so one may still be lower."]}, "run_times": {"this_property": ["Our DFT code, r²SCAN single point, 15 runs: from 19 s (5 atoms, 960 k-points) to 9.5 min (50 atoms, 96 k-points, spin-polarised) on 16 vCPUs (AMD EPYC), summing to 51 min.", "Our DFT code, r²SCAN relaxation in a fixed cell, 13 runs (50 atoms, 12 k-points): from 39 s (4 steps) to 3.5 min (spin-polarised, 10 steps) on 16 vCPUs (AMD EPYC), summing to 21 min.", "Its runs, timed or not, include those on the perfect crystal, but not any shared ones behind its elements' energies and its competing phases."]}}